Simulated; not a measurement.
{"formula": "SrSe", "space_group": "Fm-3m", "property": "point defect", "of": {"defect": "Li on Sr's site"}, "method": {"name": "r²SCAN+rVV10 supercell at one k-point, searched from several starting structures in PBEsol, corrected for its size, and set against HSE06's band edges", "program": "VASP 6.6.1, with our DFT code for the band edges and the permittivity, and pydefect 0.10.1 for the correction", "known_error": "Twenty-four acceptors' levels were 0.26 eV from measured ones on average, and mostly too deep, and localised holes were up to 0.8 eV too deep; formation energies were 0.5 eV off for Schottky and Frenkel pairs, nearly all in halides, and a like calculation of neutral oxygen vacancies was 0.8 eV off."}, "notes": ["Charges from +1 to −1 were calculated, in a supercell of 54 atoms whose images lie 13.2 Å apart. There, at one mean-value k-point, away from Γ, VASP relaxed nine defect structures with PBEsol, and then, with r²SCAN+rVV10, the best at each charge that the defect held. A relaxation stops, often at its first step in the second functional, once it is predicted to gain under 4 meV more in the first or 8 meV in the second, and that gain is counted. One that runs out of steps may have up to 50 meV left. The size correction (after Kumagai and Oba) uses a static permittivity of 10.2.", "The remaining notes are on the crystal's structure and ground state.", "The gap in r²SCAN+rVV10 is typically 20 to 30% too narrow, by our tests."], "caution": "Some of these results are doubtful; see the notes after them.", "structure": {"cell": {"a": 6.243}, "sites": [["Sr", "4a", 0, 0, 0], ["Se", "4b", 0.5, 0.5, 0.5]], "relaxed_in": "r²SCAN+rVV10", "starting_structure": "a measured one from the Crystallography Open Database"}, "values": {"host_band_gap_eV": 3.06, "stable_charges": [0, -1], "further_charges_may_be_stable": true, "transition_levels": [{"charges": "0/-1", "above_valence_band_eV": 0.5, "below_conduction_band_eV": 2.57, "kind": "hole localised at the defect"}], "formation_energy_with_fermi_level_at_valence_band_top_eV": {"+1": 1.79, "0": 1.41, "-1": 1.91}, "formation_energy_with_fermi_level_in_mid_gap_eV": 0.38, "growth_for_these_energies": {"favours_the_defect": "most", "chemical_potentials_from_elements_at_0_K_eV": {"Li": -2.13, "Sr": -4.78}, "in_equilibrium_with": ["elemental Se", "solid Li₂Se from the Materials Project"]}, "unpaired_electrons": {"0": 1, "-1": 0}, "capture_of_a_carrier": {"charge_before": 0, "captures": "electron", "zero_phonon_line_eV": 2.57, "relaxation_energy_eV": 0.43, "mean_phonon_energy_meV": 21, "huang_rhys_factor": 20.1, "classical_barrier_to_nonradiative_capture_eV": 2.68, "emission_peak_if_radiative_eV": 2.14, "emission_width_at_300_K_eV": 0.36}}, "ground_state": {"method": "r²SCAN+rVV10", "program": "our DFT code", "energy_above_hull_meV_per_atom": 0, "magnetic_order": "none"}, "notes_on_the_results": {"notes": ["Aligned by the mean electrostatic potential, HSE06's valence-band top lies 0.32 eV below r²SCAN+rVV10's, and its conduction-band bottom 0.18 eV above r²SCAN+rVV10's, whose gap is 2.57 eV with the supercell's settings. Unless it is said below, a deep level stays put while those edges move, so its depth changes by that edge's shift.", "At the level (0/−1) the hole is localised on a single Se (one with 1 Li and 5 Sr neighbours). Its energy is taken from the orbital that it empties, in the distorted cell with that orbital filled, since r²SCAN would spread it out, and moves with the valence-band top from r²SCAN to HSE06. It isn't known whether the defect can turn positive, since no starting structure put a second hole into the first one's distortion.", "At a charge of −1, it has 6 Se at 3.07 to 3.16 Å, where Sr had 6 Se at 3.12 Å. At a charge of 0 the defect has the localised hole. 61% of its orbital is on one Se, with 10% on another Se, 4.4 Å away. The first Se's bond to Li, of 3.09 Å, lengthens by 0.47 Å, and its 5 bonds to Sr, of 3.09 to 3.11 Å, lengthen by between 0.07 and 0.11 Å.", "At a charge of +1 it or the atoms near it can rearrange, but the best such structure that was found misses being stable by 0.38 eV where it comes nearest: it has 6 Se at 2.70 to 3.28 Å, where Sr had 6 Se at 3.12 Å, and lies 0.6 Å off the site, and 2 Se atoms have moved 1.0 Å towards the defect's site, and two Se have formed a bond of 2.43 Å.", "At a charge of 0 the defect can capture an electron from the conduction-band bottom, which frees 2.57 eV. The atoms then move, by 2.5 amu^½ Å in mass-weighted distance, and give 0.43 eV to phonons, so the emission peaks at 2.14 eV. Of that relaxation, 0.19 eV is the correction for the cell's size, mostly for the ions' polarisation beyond it. The motion and its forces are only those within the cell. By the forces that set off that motion, the phonons' mean energy is 21 meV, and so the Huang–Rhys factor is 20. That makes the band 0.22 eV wide at half its height in the cold, and 0.36 eV at 300 K. The two states' parabolas cross 2.7 eV up, which is the classical barrier to capture without light. Any error in HSE06's gap passes into these energies. Stiff modes rule the phonons' mean energy, so the Huang–Rhys factor is a lower bound. In our tests in GaN, this method's emission peaks were 0.15 to 0.9 eV too low.", "With the Fermi level less than 1.15 eV below the conduction-band bottom its energy is below zero, so it would form until it had pushed the Fermi level back.", "Only the nearest neighbours are listed, so longer bonds may be left out. HSE06 often makes so wide a gap too narrow, by a few tenths of an eV or, in the widest, by over 2 eV, so levels may lie further from one edge or both than is given, and one just inside the true gap may be missed. The edges' error also passes into the formation energies of charged states, and of those with a shallow or localised carrier."]}, "run_times": {"this_property": ["Our DFT code, r²SCAN single point, 2 runs (2 atoms): 4 s (5×5×5 k-mesh) and 5 s (9×9×9 k-mesh) on 4 vCPUs (AMD EPYC).", "Our DFT code, r²SCAN single point with band energies, 2 runs (2 atoms, 5×5×5 k-mesh): 3 s (bands at 6 k-points) and 5 s (bands at 46 k-points) on 4 vCPUs (AMD EPYC).", "Our DFT code, HSE06 single point with band energies (2 atoms, 5×5×5 k-mesh, bands at 1 k-point): 9 s on 16 vCPUs (Intel Xeon).", "Our DFT code, r²SCAN single point with band energies (2 atoms, 7×7×7 k-mesh, bands at 4 k-points): 6 s on 4 vCPUs (Intel Xeon).", "Our DFT code, r²SCAN DFPT Γ-point phonons, permittivity and Born charges with their ground state (2 atoms, 5×5×5 k-mesh, further k-points of its own for the field's response): 25 s on 4 vCPUs (Intel Xeon).", "pydefect, finite-size charge corrections, 11 runs: 2 to 3 s each on 4 vCPUs (AMD EPYC), summing to 28 s.", "Its runs, timed or not, include those on the perfect crystal, and any on an element, but not those behind its hull of competing phases."]}}